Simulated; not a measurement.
{"formula": "Sc2Zr3Sb3", "space_group": "P6_3/mcm", "property": "orbital make-up of the electronic states", "method": {"name": "r²SCAN, with Löwdin's projections of the states", "program": "our DFT code", "known_error": "In our tests on 61 crystals, our DFT code and VASP agreed within 0.05 eV on a centre and 1 point on a share nine times in ten, but another choice of orbitals often changes a share by 10 to 60% of itself, and typically moves a centre by 0.1 eV, or by 0.3 for an early metal's d and 0.7 for a metal's p."}, "notes": ["Our DFT code projects the states on free atoms' orbitals, made orthogonal by Löwdin's method, and our own script averages over energy, so counts and shares are approximate.", "A shell's centre is the mean energy of the middle 80% of its filled states, over all its element's atoms, and its marks are the means around their 10% and 90% points. Its count includes its share of the bonds, so a formally empty shell has one too.", "Energies are from the Fermi level, and states are counted down to −17 eV. A shell may have gaps between its marks, so its centre is a mean and needn't be a level. Weight in a distant band can pull a mark far out, and the centre too.", "Densities of states are of both spins, and are converged to about 5%, except beside narrow peaks and in dips. Those at the Fermi level are averaged over about 0.1 eV, so beside a steep edge they take in its tail.", "The rest of the states lies in shells that aren't named, such as most elements' outer s, or in no orbital, as between the atoms. Most metals' empty p shells aren't projected on, so their neighbours' counts and shares take in part of that weight.", "The d shell of Sc is wide enough to take in part of the neighbours' states, so its weight in the filled states and at the Fermi level can be too high.", "These states are calculated without spin–orbit coupling, which would split Sb 5p.", "The remaining notes are on the crystal's structure and ground state.", "r²SCAN can give a metal moments that are too large, or that the real one lacks, and can choose the wrong order."], "caution": "The crystal's structure or ground state is in some doubt; see the notes after the results.", "values": {"filled_shells": {"Sc 3d": {"electrons_per_atom": 2.1, "centre_eV": -1.99, "lower_mark_eV": -6.1, "upper_mark_eV": -0.3}, "Zr 4d": {"electrons_per_atom": 3.2, "centre_eV": -1.99, "lower_mark_eV": -5.6, "upper_mark_eV": -0.3}, "Sb 5s": {"electrons_per_atom": 1.5, "centre_eV": -10.5, "lower_mark_eV": -11.4, "upper_mark_eV": -8.2}, "Sb 5p": {"electrons_per_atom": 3.7, "centre_eV": -3.87, "lower_mark_eV": -5.5, "upper_mark_eV": -2.3}}, "states_at_the_fermi_level_per_eV_per_atom": 0.81, "mean_states_per_eV_per_atom_in_ranges_from_the_fermi_level": {"−1.5 to 0 eV": 0.64, "−0.3 to 0 eV": 0.64, "0 to 0.3 eV": 1.05, "0 to 1.5 eV": 0.79}, "shares_at_the_fermi_level_percent": {"Zr 4d": 68, "Sc 3d": 19, "Sb 5p": 4, "Sb 5s": 1, "the rest": 8}, "states_at_the_fermi_level_per_eV_per_atom_of_its_element": {"Sc 3d": 0.61, "Zr 4d": 1.47, "Sb 5s": 0.017, "Sb 5p": 0.094}}, "structure": {"cell": {"a": 8.449, "c": 5.776}, "sites": [["Sc", "4d", "1/3", "2/3", 0], ["Zr", "6g", 0.2461, 0, 0.25], ["Sb", "6g", 0.6087, 0, 0.25]], "relaxed_in": "r²SCAN", "starting_structure": "a calculated one from the Alexandria database"}, "ground_state": {"method": "r²SCAN", "program": "our DFT code", "energy_above_hull_meV_per_atom": 77, "magnetic_order": "antiferromagnetic", "kind_of_order_is_decided_in_this_method": false}, "notes_on_the_results": {"notes": ["Within 1.5 eV of the Fermi level the density of states, per eV and atom and averaged over about 0.1 eV, is highest (1.10) at +0.20 eV. Within 1.5 eV of the Fermi level it is lowest (0.48) at −0.65 eV.", "The remaining notes are on the crystal's structure and ground state.", "The magnetic order is undecided, since the lowest states are too close to rank with confidence."]}, "run_times": {"this_property": ["Our DFT code, r²SCAN single point with density of states (16 atoms, 150 k-points, 972-point k-mesh for the density of states, spin-polarised): 3.1 min on 16 vCPUs (Intel Xeon)."]}}